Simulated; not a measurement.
{"formula": "YCuSnS3", "space_group": "Cmcm", "property": "band gap", "method": {"name": "HSE06, without phonons or spin–orbit coupling, but for the values that name the coupling", "program": "dft", "known_error": "In our tests on 80 compounds of Cu or Ag, HSE06 missed the measured gap by 0.35 eV on average, and was usually too narrow."}, "notes": ["The change that spin–orbit coupling makes to the gap is from HSE06 made self-consistent with it.", "Coordinates of k are in the reciprocal axes of the conventional cell."], "structure": {"cell": {"a": 3.881, "b": 12.822, "c": 10.235}, "sites": [["Y", "4a", 0, 0, 0], ["Cu", "4c", 0, 0.4719, 0.25], ["Sn", "4c", 0, 0.7569, 0.25], ["S", "4c", 0, 0.0794, 0.25], ["S", "8f", 0, 0.361, 0.0722]], "relaxed_in": "r²SCAN", "starting_structure": "a calculated one from the Open Quantum Materials Database"}, "values": {"band_gap_eV": 2.04, "gap_type": "indirect", "valence_top_at": "Γ", "conduction_bottom_at": "zone-boundary point k = (0.5, 0.5, 0)", "least_direct_gap_eV": 2.37, "least_direct_gap_at": "zone-boundary point k = (0, 1, 0)", "band_gap_with_spin_orbit_eV": 2.01, "least_direct_gap_with_spin_orbit_eV": 2.36}, "ground_state": {"method": "r²SCAN", "program": "dft", "energy_above_hull_meV_per_atom": 50, "band_gap_eV": 1.48, "band_gap_with_spin_orbit_eV": 1.45, "magnetic_order": "none"}, "run_times": {"this_property": ["HSE06 single point (12 atoms, 96 k-points): 21 s on 16 vCPUs (AMD EPYC).", "HSE06 single point with band energies (12 atoms, 20 k-points, bands at 1 k-point): 11 s on 16 vCPUs (AMD EPYC).", "HSE06+SOC single point with band energies (12 atoms, 20 k-points, bands at 1 k-point): 64 s on 16 vCPUs (AMD EPYC).", "Together these used 26 vCPU-minutes."]}}